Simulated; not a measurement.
{"formula": "BaAgZn", "space_group": "P-6m2", "property": "surface energy and work function", "of": {"face": "(1 0 -1 1)", "terminations": ["Ag, with Ba at 0.50 Å beneath it as cut", "Zn, with Ba at 0.51 Å beneath it as cut"]}, "method": {"name": "r²SCAN on a slab", "program": "dft", "known_error": "In our r²SCAN tests, work functions were 0.2 eV too low on average and up to 0.7 (37 faces of 16 crystals), and five elements' mean surface energies within 21% of measurement; compounds' are untested."}, "notes": ["The surface stress is rough: in our test on one face of a metal, it went from 0.8 to 1.9 N/m with the mesh and the thickness.", "The cut breaks 10.5 Ba–Ag (3.54 Å), 10.5 Ba–Zn (3.54 Å) and 3.5 Ag–Zn (2.71 Å) bonds per nm², for the two new faces together.", "The slab's two sides differ, so its energy and stress are their means, and any pair of numbers is in the order of the terminations.", "The slab is bare and stoichiometric. A learned potential (PET-OMat) chose its cut and starting positions, from which r²SCAN relaxed it, with its middle held. A reconstruction may have been missed, and no other thickness was tried."], "caution": "The crystal's structure or ground state is in some doubt; see the notes after the results.", "structure": {"cell": {"a": 4.698, "c": 4.549}, "sites": [["Ba", "1a", 0, 0, 0], ["Ag", "1d", "1/3", "2/3", 0.5], ["Zn", "1f", "2/3", "1/3", 0.5]], "relaxed_in": "r²SCAN", "starting_structure": "a calculated one from the Alexandria database", "slab": {"atoms": 15, "thickness_A": 15.2, "surface_cell": {"a": 4.7, "b": 6.54, "gamma": 68.9}}}, "values": {"mean_surface_energy_J_per_m2": 0.52, "work_function_eV": [2.7, 2.63], "mean_tensile_surface_stress_averaged_over_directions_N_per_m": 0.1, "outer_atoms_move_out_from_slab_middle_A": [{"Ag": -0.28}, {"Zn": -0.28}]}, "ground_state": {"method": "r²SCAN", "program": "dft", "energy_above_hull_meV_per_atom": 20, "magnetic_order": "none"}, "notes_on_the_results": {"notes": ["The remaining notes are on the crystal's structure and ground state.", "Learned potentials relaxed some other structures of this formula and put them higher, and DFT didn't calculate them, so one may still be lower."]}, "run_times": {"this_property": ["The learned potential PET-OMat, first guess at the structure, which DFT may not use (3 atoms): 13 s on 4 vCPUs (AMD EPYC).", "The learned potential PET-OMat, screening and relaxations of candidate slabs, 3 runs (at most 112 atoms): from 30 s (1 face) to 89 s (12 faces) on 16 vCPUs (AMD EPYC), summing to 2.6 min.", "r²SCAN relaxation in a fixed cell (15 atoms, 64 k-points, cell with vacuum, 4 steps): 4 s on one H100 GPU.", "r²SCAN relaxation in a fixed cell (12 atoms, 64 k-points, cell with vacuum, 4 steps): 22 s on 4 vCPUs (Intel Xeon 6975P-C).", "r²SCAN relaxation in a fixed cell, 3 runs (cell with vacuum, 4 steps): from 13 s (12 atoms, 64 k-points) to 31 s (24 atoms, 32 k-points) on 16 vCPUs (AMD EPYC), summing to 73 s.", "r²SCAN single point, 5 runs: from 36 s (3 atoms, 2,160 k-points) to 2.5 min (15 atoms, 144 k-points, cell with vacuum) on 4 vCPUs, summing to 7.5 min.", "r²SCAN single point, 5 runs: from 12 s (6 atoms, 1,260 k-points) to 1.9 min (24 atoms, 84 k-points, cell with vacuum) on 16 vCPUs, summing to 4.5 min.", "Together these used 2.7 vCPU-hours and 4 s of an H100.", "These runs were for 5 cuts of its faces together."]}}